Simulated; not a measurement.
{"formula": "NaSr3Mg8", "space_group": "R3m", "property": "optical response and colour of a metal", "method": {"name": "r²SCAN", "program": "dft", "known_error": "In our tests on 21 metals, its reflectance near 633 nm missed the measured one by 4 percentage points in the median, but by 19 to 28 in copper, TiN and AuAl₂, and in an earlier test by 38 in VN."}, "notes": ["The spectrum is that of independent particles, without local fields or spin–orbit coupling. The free electrons' damping isn't calculated, but taken as 0.1 eV. The transitions between bands are smeared by 0.1 eV, and their lifetimes, which would smooth peaks and dips, are left out.", "A reflectance is a flat surface's at normal incidence, and the colour is that of its mirror reflection in daylight. They and ε are means over polarisations. The film is free-standing and has that mean ε, and the sunlight is AM1.5G. The sphere is far smaller than the wavelength, and a value for a range is a mean over photon energy. The dip is the lowest clear local minimum from 390 to 750 nm, and its place is only rough.", "The lowest plasmon is taken as the first energy at which ε₁ rises through zero with an ε₂ under 2, or under 5 if that zero is sharp. The strongest peak of energy loss can lie far higher. Over 8 eV ε₁ often grazes zero, so the plasmon can be many eV wide, and another zero could have counted. Its energy hasn't been tested against measurement."], "values": {"unscreened_plasma_energy_of_free_electrons_eV": 3.97, "polarisation_of_plasmon_and_onset": "none, as they are those of the mean ε", "lowest_plasmon_eV": 9.41, "interband_onset_eV": null, "reflectance_percent": {"450 nm": 64, "550 nm": 78, "633 nm": 80, "650 nm": 80}, "permittivity_at_633_nm": {"ε1": -15, "ε2": 7.7}, "dip_in_reflectance": {"wavelength_nm": 420, "reflectance_percent": 60}, "interband_ε2": {"0.5 eV": 77, "0.75 eV": 52, "1 eV": 33, "1.25 eV": 24, "1.5 eV": 16, "2 eV": 7.1, "3 eV": 5.1, "5 eV": 1.7}, "plasmonic_quality_−ε1/ε2_at_633_nm": 1.9, "colour_CIELAB": {"L*": 91, "a*": -2, "b*": 10, "C*": 10}, "sunlight_absorbed_by_an_opaque_piece_percent": 22, "daylight_through_a_10_nm_film_percent": 45, "width_of_hyperbolic_range_eV": 0.0, "absorption_of_a_small_sphere_in_water_um2_per_um3": {"400 to 700 nm": 32, "700 to 1350 nm": 3.4}, "mean_interband_ε2_from_800_to_2500_nm": 38}, "structure": {"cell": {"a": 6.381, "c": 31.245}, "sites": [["Na", "3a", 0, 0, 0], ["Sr", "3a", 0, 0, 0.1235], ["Sr", "3a", 0, 0, 0.502], ["Sr", "3a", 0, 0, 0.628], ["Mg", "3a", 0, 0, 0.314], ["Mg", "3a", 0, 0, 0.8134], ["Mg", "9b", 0.1663, 0.8337, 0.3966], ["Mg", "9b", 0.1666, 0.8334, 0.8973]], "relaxed_in": "r²SCAN", "starting_structure": "a calculated one from the Alexandria database"}, "ground_state": {"method": "r²SCAN", "program": "dft", "energy_above_hull_meV_per_atom": 27, "magnetic_order": "none"}, "notes_on_the_results": {"notes": ["With the transitions between bands, the lowest plasmon lies at 9.41 eV, where the mean ε₁ rises through zero and ε₂, with the free electrons' part, is 0.20.", "The mean ε₂ of the transitions between bands is already over 1 at 0.3 eV, the lowest energy that is looked at, so no onset is given. A clear window, in which it stays under 1 just above the plasmon, is looked for only where the plasmon lies under 5 eV.", "At 633 nm, depending on the polarisation, it reflects 79% across c and 81% along c, a contrast of 2 points.", "Between 0.5 and 5 eV, a small sphere of it in water absorbs with its most prominent peak at 4.17 eV, where its cross-section for each volume is 236 μm² per μm³ and ε is −3.2 + 1.8i. The sphere's plasmon needs ε₁ near −3.5 and a small ε₂."]}, "run_times": {"this_property": ["r²SCAN single point with independent-particle optics (12 atoms, 196 k-points, 177 bands, k·p interpolation between the k-points): 4.0 min on 4 vCPUs (Intel Xeon)."]}}